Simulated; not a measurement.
{"property": "core-level binding energies and their shifts (XPS)", "surface": "Ir(111), with a quarter layer of O in fcc hollows (2×2)", "species": "SiMeCl3 (trichloro(methyl)silane), adsorbed whole. 1 of its Cl is bonded to 1 Ir of the surface.", "structure_from": "r²SCAN+rVV10 in our DFT code relaxed it, after a search with a learned potential. It's the lowest structure found in which the adsorbate stays whole, but the search also met a lower product of a reaction. In that functional it lies at -0.77 eV from the clean slab and the free adsorbate.", "series": ["Core levels after adsorption of the methylchlorosilanes on Ir(111), with a quarter layer of O in fcc hollows (2×2), changing the number of Cl"], "slab": "The slab was cut from the bulk crystal, with 4 atomic layers. The lowest 2 are held at the bulk's places. Here its cell has 64 Ir, 4 O, Si, C, 3 H and 3 Cl in all, on 1.02 nm², which makes 0.98 of the added species per nm².", "definition": "A binding energy is the energy that takes one electron out of that atom's core shell, with the other electrons relaxed and the nuclei held, as in the main line of an X-ray photoelectron spectrum (XPS). It counts from the Fermi level. For a shift from a gas, the clean face's work function is added. A shift is this line less the other, so that a positive one is a higher binding energy. Its initial-state part is the change in the depth of the shell's Kohn–Sham level without a hole, and its final-state part is the rest, which is negative where the hole is better screened. Satellites, multiplets and vibrations are left out.", "method": "Plane-wave PAW DFT in VASP 6.6.1, in r²SCAN, RPBE and PBEsol, all on that one structure, with a cutoff of 450 eV, real-space projectors, Gaussian smearing of 0.15 eV, a shifted 3×3 mesh, and the Coulomb kernel cut off across the vacuum. The PAW files are Ir, O, Si_GW, C, H and Cl_GW. Each energy is the difference of two self-consistent total energies, with and without the hole (ΔSCF). The hole is spherical and has no spin, and the rest of the core is frozen. The runs have no spin. The electron goes to the Fermi level. Our own classical correction, for a charge and its mirror image with the calculated dipole, takes out the repulsion of the hole's periodic images. Charges are Bader's, from critic2, and count the hole's own. They're only a rough guide to a shift, since a hole makes its atom's basin swell, and the border between two atoms of one element moves easily. So a species' gain of Bader electrons overstates what the hole draws from the slab, most of all where its atom is bonded to the surface. A bond here is a distance within about 0.4 Å of the sum of two covalent radii.", "scale": "The calculation gives only differences, so each functional is made to match one measured line of each element, which no shift depends on: Si 2p3/2 at 107.1 eV in SiH4 gas (our estimate from the 107.3 eV that Ozaki et al., 2016 give for Si 2p, which we take for the doublet's centre); Cl 2p3/2 at 207.39 eV in HCl gas (as given by Beach, 1985); C 1s at 290.84 eV in CH4 gas (as given by Wang and Chong, 2025); Ir 4f7/2 at 60.8 eV from the Fermi level in iridium (as given by the X-Ray Data Booklet).", "known_errors": "Our lab check was on faces of metals, clean and with atoms or small molecules. r²SCAN missed 19 measured shifts of the substrate's own top atoms by 0.07 eV on average, or 20% of their mean size (RPBE by 0.06 eV and PBEsol by 0.06 eV), and by 0.1 at most, and had the right sign in 15 of the 15 of 0.2 eV or more. It missed 34 binding energies by 0.20 eV on average, or 0.05% (RPBE by 0.26 eV and PBEsol by 0.27 eV), and by 0.7 at most. In a change of those from one species or surface to another it missed by 0.29 eV, or 23% of the changes' mean size. That met our own marks. It had no case like this one, with such a species on this sort of substrate, so these values' errors may be larger. On the molecules by which we chose the PAW files, r²SCAN's shifts differed on average from those of all-electron PySCF, whose whole core relaxes, by 0.18 eV for Si (7%; 6 molecules; 0.11 eV in the final-state part alone), 0.09 eV for Cl (3%; 7 molecules; 0.03 eV in the final-state part alone) and 0.05 eV for C (1%; 10 molecules; 0.03 eV in the final-state part alone). No all-electron calculation has tested the frozen core of Ir. In tests on Al, Cu or Ru, a line moved by 0.02 eV on average and 0.07 at most with the holes twice as far apart, at the same coverage (6 holes, in PBEsol); by 0.01 eV on average and 0.02 at most with a finer k-mesh (6 holes, in PBEsol); by 0.04 eV on average and 0.14 at most with a cutoff of 600 eV and exact projectors (6 holes, in r²SCAN). At the top of a tall species the holes' distance moved one by 0.11 eV. No thicker slab of a metal was tested. No shift of a surface species from a free molecule was checked against measurements, and such a one also has the error of the face's vacuum level. The lines are for this coverage, and include the field of the species in the other cells. In three PBEsol tests outside metals, a quarter of the coverage moved a line by 0.14 to 0.37 eV, or 14 to 27% of the species' change to the vacuum level. A line also depends on its structure: bonds 0.02 Å shorter moved one molecule's Hf 4f by 0.22 eV.", "substrate": {"about": "Its own lines are of a hole in a supercell of 64 atoms of the bulk crystal, at the slab's calculated lattice. The scales' crystals have lattices of their own, so even a pure metal's line can differ a little from the one that sets its scale.", "binding_energy_eV": {"Ir 4f7/2": {"r²SCAN": 60.81, "RPBE": 60.81, "PBEsol": 60.81}}, "clean_face's_work_function_eV": {"r²SCAN": 5.71, "RPBE": 5.47, "PBEsol": 5.73}, "work_function_with_the_species_in_r²SCAN_eV": 5.12}, "lines": [{"line": "Si 2p3/2", "atom": "Si1", "which_is": "Si in SiMeCl3, bonded to C and 3 Cl", "atoms_like_it_with_itself": 1, "bond_lengths_ang": {"C": [1.83], "Cl": [2.03, 2.04, 2.1]}, "height_over_the_clean_face's_outermost_heavy_atom_ang": 2.8, "binding_energy_eV": {"r²SCAN": 102.53, "RPBE": 102.41, "PBEsol": 102.33}, "shifts": [{"from": "free SiMeCl3's Si bonded to C and 3 Cl", "eV": {"r²SCAN": -0.91, "RPBE": -1.05, "PBEsol": -0.95}, "initial-state_part_in_r²SCAN_eV": 0.91, "final-state_part_in_r²SCAN_eV": -1.82}], "in_r²SCAN": {"bader_charge_without_and_with_the_hole_e": [2.83, 1.98], "species'_gain_of_bader_electrons_with_the_hole": 0.51, "correction_for_the_hole's_images_already_included_eV": -0.13}}, {"line": "Cl 2p3/2", "atom": "Cl2", "which_is": "Cl in SiMeCl3, bonded to Si, and to Ir of the surface", "atoms_like_it_with_itself": 1, "bond_lengths_ang": {"Si": [2.1], "surface Ir": [2.62]}, "height_over_the_clean_face's_outermost_heavy_atom_ang": 1.4, "binding_energy_eV": {"r²SCAN": 199.55, "RPBE": 199.57, "PBEsol": 199.51}, "shifts": [{"from": "free SiMeCl3's Cl bonded to Si", "eV": {"r²SCAN": -1.02, "RPBE": -1.14, "PBEsol": -1.02}, "initial-state_part_in_r²SCAN_eV": 1.45, "final-state_part_in_r²SCAN_eV": -2.47}], "in_r²SCAN": {"bader_charge_without_and_with_the_hole_e": [-0.68, -0.07], "species'_gain_of_bader_electrons_with_the_hole": 0.35, "correction_for_the_hole's_images_already_included_eV": -0.09}}, {"line": "C 1s", "atom": "C3", "which_is": "C in SiMeCl3, bonded to 3 H and Si", "atoms_like_it_with_itself": 1, "bond_lengths_ang": {"H": [1.09, 1.09, 1.09], "Si": [1.83]}, "height_over_the_clean_face's_outermost_heavy_atom_ang": 2.8, "binding_energy_eV": {"r²SCAN": 284.34, "RPBE": 284.46, "PBEsol": 284.35}, "shifts": [{"from": "free SiMeCl3's C bonded to 3 H and Si", "eV": {"r²SCAN": -0.84, "RPBE": -0.9, "PBEsol": -0.85}, "initial-state_part_in_r²SCAN_eV": 0.64, "final-state_part_in_r²SCAN_eV": -1.48}], "in_r²SCAN": {"bader_charge_without_and_with_the_hole_e": [-0.78, -1.45], "species'_gain_of_bader_electrons_with_the_hole": 0.26, "correction_for_the_hole's_images_already_included_eV": -0.27}}, {"line": "Cl 2p3/2", "atom": "Cl4", "which_is": "Cl in SiMeCl3, bonded to Si", "atoms_like_it_with_itself": 2, "bond_lengths_ang": {"Si": [2.04]}, "height_over_the_clean_face's_outermost_heavy_atom_ang": 4.6, "doubt": "With a hole in every cell the work function is under 2 eV, so the species probably draws too many electrons. In one such test, putting the holes twice as far apart cut those by 30%, and the line by 0.11 eV. The hole draws much of an electron from the slab, although it lies over 4 Å above the surface. That state may be weak in a spectrum, whose main line would then lie higher.", "binding_energy_eV": {"r²SCAN": 200.06, "RPBE": 200.07, "PBEsol": 199.95}, "shifts": [{"from": "free SiMeCl3's Cl bonded to Si", "eV": {"r²SCAN": -0.51, "RPBE": -0.64, "PBEsol": -0.57}, "initial-state_part_in_r²SCAN_eV": 0.82, "final-state_part_in_r²SCAN_eV": -1.33}], "in_r²SCAN": {"bader_charge_without_and_with_the_hole_e": [-0.74, -0.07], "species'_gain_of_bader_electrons_with_the_hole": 0.45, "correction_for_the_hole's_images_already_included_eV": -0.39}}, {"line": "Ir 4f7/2", "atom": "Ir5", "which_is": "surface Ir bonded to 9 Ir, and to Cl of the species", "atoms_like_it_with_itself": 1, "bond_lengths_ang": {"Ir": "2.71 to 2.73", "species Cl": [2.62]}, "height_over_the_clean_face's_outermost_heavy_atom_ang": -1.2, "binding_energy_eV": {"r²SCAN": 60.26, "RPBE": 60.26, "PBEsol": 60.29}, "shifts": [{"from": "the substrate's own line", "eV": {"r²SCAN": -0.55, "RPBE": -0.54, "PBEsol": -0.51}, "initial-state_part_in_r²SCAN_eV": -0.55, "final-state_part_in_r²SCAN_eV": 0.0}], "in_r²SCAN": {"bader_charge_without_and_with_the_hole_e": [0.02, -0.14], "correction_for_the_hole's_images_already_included_eV": 0.0}}], "agreement_of_the_functionals": {"shifts_whose_sign_they_agree_on": 5, "shifts_whose_sign_they_disagree_on": 0, "their_mean_span": "0.10 eV, or 13% of the shifts' mean size"}, "clean_face's_top_atoms'_binding_energies_in_r²SCAN_eV": ["Ir bonded to O and 9 Ir, 1.2 Å deep: 60.71", "Ir bonded to 9 Ir, 1.3 Å deep: 60.08", "Ir bonded to 12 Ir, 3.4 Å deep: 60.88"], "structure": {"about": "In Å, with z along the outward normal. The atoms with lines are numbered, and the rest of the species and the slab's nearest atoms follow.", "cell_ang": [[10.844, 0.0, 0.0], [-5.422, 9.391, 0.0], [0.0, 0.0, 23.0]], "atoms": ["Si1 0.00 0.00 0.00", "Cl2 1.25 -0.96 -1.39", "C3 -1.67 -0.75 0.01", "Cl4 0.95 -0.34 1.77", "Ir5 1.03 -0.82 -4.00", "H -2.18 -0.59 -0.94", "H -2.26 -0.30 0.81", "H -1.58 -1.82 0.20", "Cl 0.03 1.99 -0.38", "O -1.67 0.74 -2.80", "Ir 2.39 -0.04 -6.22", "Ir 1.04 -2.38 -6.22", "Ir -0.31 -0.04 -6.23", "Ir 2.33 1.58 -3.99", "Ir -1.69 -0.90 -4.00", "Ir -0.26 1.58 -4.00", "Ir 3.76 -0.89 -3.99", "Ir -0.39 -3.14 -3.99", "Ir 2.46 -3.14 -3.99", "O 1.03 -3.94 -2.79", "O 3.74 0.75 -2.79"]}, "run_times": ["the ground state of a slab in VASP, in PBEsol and then RPBE and then r²SCAN (76 atoms): 1,441 s on 16 vCPUs (AMD EPYC).", "a core hole of a slab in VASP, in PBEsol and then RPBE and then r²SCAN, 5 runs (76 atoms): 1,758 to 3,020 s each on 16 vCPUs (AMD EPYC, Intel Xeon)."]}